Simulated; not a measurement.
{"formula": "KLaI4", "space_group": "P2/m", "property": "refractive index and optical absorption", "method": {"name": "r²SCAN+rVV10 by independent particles, moved to HSE06's gap, without excitons, local fields, phonons or spin–orbit coupling", "program": "dft", "known_error": "In our tests on 54 crystals with direct gaps over 1.2 eV, it missed the refractive index measured below the gap by 3% on average, while Abbe numbers were about a quarter too high, and absorption near the edge was often only half the measured."}, "notes": ["Local fields would lower the index and the absorption most for light polarised perpendicular to its layers. In our tests on four layered semiconductors, that index less the one within the layers was 0.2 to 0.6 too high, so a large birefringence may be half the real one, and a small one many times too small or of the wrong sign. If p, d or f levels of I form a band edge, spin–orbit coupling mixes them, which can brighten a weak or forbidden transition, though not one that parity forbids, and can shrink the spread between polarisations. r²SCAN+rVV10 misplaces the f levels of La, so the transitions from or to them are unreliable.", "The onsets share the error of HSE06's gap. In our tests on 150 semiconductors to which it gave 1 to 4 eV, HSE06 missed the measured gap by 0.3 eV on average, and was up to about 1 eV too narrow in ionic ones.", "The remaining notes are on the crystal's structure and ground state.", "The gap of a halide in r²SCAN+rVV10 is typically 25 to 35% too narrow, by our tests.", "With spin–orbit coupling a gap in r²SCAN+rVV10 is usually too narrow, so it needn't be nearer the real one than the gap without."], "caution": "Some of these results are doubtful; see the notes after them.", "values": {"refractive_index_at_long_wavelengths": 1.93, "electronic_permittivity": 3.71, "refractive_index_at_589_nm": 2.0, "refractive_index_at_589_nm_by_polarisation": {"at 53° from c": 1.95, "along b": 2.0, "at 32° from a": 2.06}, "birefringence_at_long_wavelengths": 0.087, "birefringence_at_589_nm": 0.11, "abbe_number": 16, "onset_of_direct_absorption_at_1_per_μm_eV": 3.82, "onset_above_band_gap_eV": 0.44, "onset_of_direct_absorption_at_10_per_μm_eV": 4.09, "direct_absorption_at_589_nm_per_μm": 0, "efficiency_of_an_ideal_solar_cell_0.5_μm_thick_by_direct_absorption_percent": 0.4}, "structure": {"cell": {"a": 7.386, "b": 4.763, "c": 8.603, "beta": 110.81}, "sites": [["K", "1a", 0, 0, 0], ["La", "1f", 0, 0.5, 0.5], ["I", "2m", 0.2608, 0, 0.7235], ["I", "2n", 0.2533, 0.5, 0.2782]], "relaxed_in": "r²SCAN+rVV10", "starting_structure": "a calculated one from the Alexandria database"}, "ground_state": {"method": "r²SCAN+rVV10", "program": "dft", "energy_above_hull_meV_per_atom": 85, "magnetic_order": "none"}, "notes_on_the_results": {"notes": ["Every transition is moved up by 0.48 eV, which makes the least direct gap 3.38 eV, as in HSE06. That is also its band gap.", "The transition across r²SCAN+rVV10's least direct gap, at Γ, is weak: its Kane energy 2|p|²/m is 0.02 eV, as a mean over polarisations. The first transition at that point whose mean Kane energy is 1 eV or more lies 0.96 eV higher.", "Direct absorption that is under 1 per μm, but can still matter in a thick piece, begins at the least direct gap of 3.38 eV.", "Some polarisation reaches 1 per μm at 3.76 eV, and at 3.88 eV all of them do, a spread of 0.13 eV. The first polarisation lies along b and the last nearly perpendicular to the ab plane, 90° apart.", "Up to 10 eV, the mean ε₂, smoothed by 0.1 eV, has peaks of 5.2 at 4.8 eV and 5.2 at 6.8 eV.", "Spin–orbit coupling, which is left out, narrows the least direct gap by 0.26 eV, and may move the onsets by as much."]}, "run_times": {"this_property": ["HSE06 single point with band energies (6 atoms, 45 k-points, bands at 8 k-points): 12 s on 16 vCPUs (AMD EPYC).", "r²SCAN+rVV10 single point with independent-particle optics (6 atoms, 60 k-points, 30-point k-mesh for the optics, 103 bands, k·p interpolation between the k-points): 41 s on 4 vCPUs (AMD EPYC).", "r²SCAN+rVV10 single point with independent-particle optics (6 atoms, 60 k-points, 1 k-point for the optics, 30 empty bands): 20 s on 4 vCPUs (AMD EPYC).", "Together these used 7.3 vCPU-minutes."]}}